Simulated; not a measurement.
{"formula": "ScMnNiP2", "space_group": "I-4m2", "property": "optical response and colour of a metal", "method": {"name": "r²SCAN", "program": "dft", "known_error": "In our tests on 21 metals, its reflectance near 633 nm missed the measured one by 4 percentage points in the median, but by 19 to 28 in copper, TiN and AuAl₂, and in an earlier test by 38 in VN."}, "notes": ["The spectrum is that of independent particles, without local fields or spin–orbit coupling. The free electrons' damping isn't calculated, but taken as 0.1 eV. The transitions between bands are smeared by 0.1 eV, and their lifetimes, which would smooth peaks and dips, are left out.", "A reflectance is a flat surface's at normal incidence, and the colour is that of its mirror reflection in daylight. They and ε are means over polarisations. The film is free-standing and has that mean ε, and the sunlight is AM1.5G. The sphere is far smaller than the wavelength, and a value for a range is a mean over photon energy.", "These are the figures of the magnetic order that is given, and can change much with that order. The plasma energy and colour can be far off if the moments are false.", "The lowest plasmon is taken as the first energy at which ε₁ rises through zero with an ε₂ under 2, or under 5 if that zero is sharp. The strongest peak of energy loss can lie far higher. Over 8 eV ε₁ often grazes zero, so the plasmon can be many eV wide, and another zero could have counted. Its energy hasn't been tested against measurement.", "The remaining notes are on the crystal's structure and ground state.", "r²SCAN can give a metal moments that are too large, or that the real one lacks, and can choose the wrong order."], "caution": "The crystal's structure or ground state is in some doubt; see the notes after the results.", "values": {"unscreened_plasma_energy_of_free_electrons_eV": 1.9, "least_unscreened_plasma_energy_over_polarisations_eV": 1.49, "polarisation_of_plasmon_and_onset": "across c", "lowest_plasmon_eV": 20.21, "interband_onset_eV": null, "reflectance_percent": {"450 nm": 45, "550 nm": 51, "633 nm": 57, "650 nm": 58}, "permittivity_at_633_nm": {"ε1": -2.7, "ε2": 21}, "interband_ε2": {"0.5 eV": 47, "0.75 eV": 37, "1 eV": 28, "1.25 eV": 36, "1.5 eV": 36, "2 eV": 20, "3 eV": 14, "5 eV": 8.3}, "plasmonic_quality_−ε1/ε2_at_633_nm": 0.13, "colour_CIELAB": {"L*": 77, "a*": 3, "b*": 7, "C*": 7}, "sunlight_absorbed_by_an_opaque_piece_percent": 45, "daylight_through_a_10_nm_film_percent": 27, "width_of_hyperbolic_range_eV": 0.0, "absorption_of_a_small_sphere_in_water_um2_per_um3": {"400 to 700 nm": 16, "700 to 1350 nm": 3.3}, "mean_interband_ε2_from_800_to_2500_nm": 35}, "structure": {"cell": {"a": 3.74, "c": 9.685}, "sites": [["Sc", "2a", 0, 0, 0], ["Mn", "2c", 0, 0.5, 0.25], ["Ni", "2d", 0, 0.5, 0.75], ["P", "4e", 0, 0, 0.3844]], "relaxed_in": "r²SCAN", "starting_structure": "a calculated one from the Alexandria database"}, "ground_state": {"method": "r²SCAN", "program": "dft", "energy_above_hull_meV_per_atom": 170, "magnetic_order": "antiferromagnetic"}, "notes_on_the_results": {"notes": ["The free electrons' plasma energy is 1.90 eV (2.1 across c and 1.5 along c). The plasmon is given for light polarised across c, where the crystal conducts best. That polarisation's ε₁ first rises through zero at 0.24 eV, but with an ε₂ of 54 that is too damped to count as a plasmon. The lowest zero that is sharp, or has little loss, is the plasmon at 20.21 eV.", "Up to 8 eV, the mean ε₂ of the transitions between bands has local peaks of 53 at 0.4 eV, 38 at 1.4 eV and 9.3 at 6.4 eV. For light polarised across c, the ε₂ of the transitions between bands is already over 1 at 0.3 eV, the lowest energy that is looked at, so no onset is given. A clear window, in which it stays under 1 just above the plasmon, is looked for only where the plasmon lies under 5 eV.", "The absorption of a small sphere of it in water has no strong, clear peak between 0.5 and 5 eV, but rises to 43 μm² per μm³ by 5 eV. The sphere's plasmon needs ε₁ near −3.5 and a small ε₂.", "From 4.35 eV to 5.87 eV, ε₁ is negative for one polarisation and positive for another, and that is the widest of several such stretches. But to count as hyperbolic it has to be larger in size than ε₂ in both, and no such range is 0.05 eV wide. Within that stretch it comes nearest at 4.59 eV, where ε is 1.3 + 6.7i across c and −2.0 + 10i along c.", "The remaining notes are on the crystal's structure and ground state.", "Against the structure on which the magnetic orders were first compared, the lowest one's relaxation strains the crystal by up to 1.6%."]}, "run_times": {"this_property": ["r²SCAN single point with independent-particle optics (10 atoms, 845 k-points, 128 bands, k·p interpolation between the k-points, spin-polarised): 70 s on 16 vCPUs (AMD EPYC)."]}}